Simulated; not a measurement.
{"title": "Selective deposition: Ru(EtCp)₂ [bis(ethylcyclopentadienyl)ruthenium] on a layer of the inhibitor Si(nPr)(OMe)₃ [trimethoxy(propyl)silane] on bare Co(0001)", "layer": {"molecules_in_the_full_cell": 2, "molecules_per_nm2": 1.4, "note": "The layer is taken as given here, whether or not it would form and last at a process's temperature."}, "notation": "A star marks what is bound to the surface, and an inhibitor's group is written as its formula in square brackets.", "series": [{"series": "Selective deposition: Ru(EtCp)₂ [bis(ethylcyclopentadienyl)ruthenium] on a layer of Si(nPr)(OMe)₃ [trimethoxy(propyl)silane] on each surface", "what_changes": "the surface"}, {"series": "Selective deposition: each precursor on a layer of Si(nPr)(OMe)₃ [trimethoxy(propyl)silane] on bare Co(0001)", "what_changes": "the precursor"}, {"series": "Selective deposition: Ru(EtCp)₂ [bis(ethylcyclopentadienyl)ruthenium] on a layer of each inhibitor on bare Co(0001)", "what_changes": "the inhibitor"}], "method": {"slab": "The slab was cut from the bulk crystal, with 4 atomic layers. The lowest 2 are held at the bulk's places. Its pattern was then repeated in a wider cell. Learned potentials proposed the layer's packing. For this record DFT relaxed all but the 56 held atoms of the slab's 162 (Co₁₁₂Si₂C₁₂H₃₀O₆), in a periodic cell of 13.03 by 13.03 Å at 120° (1.47 nm²) that is 27.5 Å high. Those atoms and that height are the full layer's.", "dft": "Plane-wave PAW DFT, with a cutoff of 540 eV (around which the plane waves fade out), a 2×2 mesh of k-points shifted from Γ by 0.5 and 0.5 of a step, Gaussian smearing of 0.2 eV and a dipole correction. Each gas is one molecule in a box, at the same cutoff. Structures were converged on r²SCAN+rVV10's own forces, to 0.05 eV/Å, or at worst 0.1, unless a doubt says otherwise, by our optimiser, in which a learned potential only chooses the next point. Each energy is then a single point with a search for lower electronic states, magnetic ones included. That search keeps the slab's magnetic order. The values in optB88-vdW and rev-vdW-DF2 are such single points on r²SCAN+rVV10's structures, and not those methods' own minima or saddles.", "search": "The structures were proposed by the potential PET-MAD (PET-MAD-S 1.6, learned from r²SCAN without spin), with D3(BJ) added. It binds molecules too strongly to a magnet, so its paths are less sure here. For binding, the whole precursor was dropped on the layer from up to 32 starts, and the lowest were briefly annealed with the layer. A reaction's own start counts as bound too, unless the potential's way in to it has a hump that would hinder it. A lower start behind such a hump is noted, or listed as a reaction if it binds by over 1.8 eV. Each search's energies count from the lowest, in DFT, of a few forms of the layer alone, among them any lower one that it had itself made. These reactions were searched, unless a note says otherwise: the sort that is fastest on the clean face and up to two others, at the roomiest places that the layer leaves, and the likeliest of a few sorts of attack on the inhibitor. For each, the precursor was lowered into the layer from up to 32 starts, held with its bonds half made, and annealed. The lowest structures were climbed to saddles, or scanned along those bonds. Where the top was low, the precursor was also drawn back out by stages, to look for a higher point on its way in. DFT then converged the best path's top and its products, but didn't follow the path between them. A saddle has a negative curvature in DFT along the reacting bonds, and may have soft unstable motions besides. Where none was reached, the top is a structure that springs held, without the springs' energy, which can lie above or below the true saddle. Where the way in has a top too, the values are for the one whose free energy at 500 K is estimated to be higher, and each rate takes whichever is higher by its own method and temperature. A second learned potential also annealed some of the best structures, and its structure is used where DFT found that clearly lower. A lower pose or path, or another reaction altogether, may exist.", "states": "All of these are r²SCAN+rVV10's, unless a key names another method. An atom's number is its place in the cell, and a bonded neighbour is any atom within about 1.3 times the sum of the covalent radii, which at a saddle can be a mere contact. Energies count from the surface before the step, with any arriving gas far away. Atoms' moments are Hirshfeld's. The dipole is the whole cell's, and is positive where its positive end is on top. The room above a site is the mean distance to the inhibitors' nearest heavy atom from points 1.5, 3 and 4.5 Å above it, each counted up to 6 Å. Positions are those of the precursor and the atoms that hold it, with the vacuum along +z.", "rates": "Rates are by transition-state theory, from each named method's energies on r²SCAN+rVV10's structures, with a value for each temperature. The spread is the range of the methods' logarithms. rev-vdW-DF2 and optB88-vdW are close kin, so their agreement shows little. Gases are ideal, with their translation, rigid rotation, symmetry number and spin. Estimated vibrations come from a rule of ours, which turns a gas's rigid motions into soft vibrations and is fitted to calculated ones, so their prefactors are only typical ones. On 919 calculated states, most of them outside that fit, it misses the free energy's thermal part by 12% on average (about 13-fold in a rate at 280 °C), and by far more with bulky ligands, so it's shifted to match a like calculated state where there is one. For a bulky precursor that is bonded or reacting on an insulator's layer, that shift instead comes from fits of ours to how tightly its structure is held, made on about 4,000 calculated states. With each face left out in turn, they miss those states' thermal part by 5% on average (about threefold in a rate at 250 °C). They're less sure in the most crowded states, and at a top that is no saddle. On a conductor's layer the same fits are used, and are less sure, since they were made on insulators. They're corrected there by half of their mean miss on the clean face, for that precursor or else for others. Every site is taken to cover 0.2 nm², to match the calculated one, to ignore its neighbours and to trap each molecule that strikes it while it's empty. Desorption follows from that by detailed balance. “At once” marks a constant over kT/h, about 10¹³ s⁻¹, where this theory fails and no spread is given. A reaction's rate is how fast an unreacted site is converted for good, if that were its only reaction. A product can fall back until its by-product leaves, or until a further step uses it up, which is assumed to take a second. Only the time that a site spends unreacted is counted, so a rate can exceed that step's. An H atom that splits off an arriving molecule on a metal is assumed not to return. The rate includes the wait for a molecule, so it can't exceed the collisions, and methods that all reach that limit may still differ on the barrier. Tunnelling, other conformers and a weakly bound molecule's free gliding are left out, so the spread isn't the whole error. These are single steps on an ideal face, and not rates of growth."}, "known_errors": ["This method's transition states missed our check against measurements: r²SCAN+rVV10 put 18 of 19, mostly of small molecules on silicon and metals, lower against the gas than experiments do, and was off by 0.38 eV on average (76% of their mean size, or 3.7 decades in a rate at 250 °C), and rev-vdW-DF2 by 0.30 eV (59%). A second check judged r²SCAN+rVV10's mean errors by pass marks that we fixed beforehand. Its measurements are mostly of small molecules, and its desorptions mostly of weakly bound ones, near 200 K. The 55 free-energy barriers to desorption from metals were 22% off, mostly too high, which passes, but is no better than guessing one value for all (rev-vdW-DF2 was 30% off, mostly too low, and misses). Without Au and Ag r²SCAN+rVV10's error is 32%, which would miss. The 31 on bare oxides and graphite were 18% off, which passes (rev-vdW-DF2 was 29% off, and misses). The 20 prefactors of desorption were 1.5 decades off, mostly too high, which only just passes, but is no better than guessing one value for all. The 16 free-energy barriers to a first reaction on metals were 26% off, mostly too low, which misses (rev-vdW-DF2 was 26% off, mostly too low, and misses). The 14 free-energy barriers to a layer's decomposition on metals were 51% off, mostly too high, which misses, and is no better than guessing one value for all (rev-vdW-DF2 was 50% off, and misses). The worst was four times too high, in a perfect layer that left its fragments no free site, and 3 more layers gave no value. The 10 chances that a precursor reacts at a collision were 4.2 decades off, too high in 8, which misses, and is no better than guessing one value for all (rev-vdW-DF2 was 4.0 decades off, too high in 8, and misses). About half of those references are our estimates from the dose that saturates a face, whereas the calculation is for its best site. The 12 chances that H₂ or CH₄ reacts at a collision with a metal were 1.6 decades off, too high in 12, which passes (rev-vdW-DF2 was 1.0 decades off, too high in 10, and passes). The 43 full layers' densities were 27% off, which misses. On metals the outcome was right for 42 of 43 molecules that react on heating, and 18 of 27 that leave whole, which misses. Another 5 of its slowest cases hadn't ended. No rate was checked for a precursor of Mo, Ru or Hf, on a native oxide, or for any precursor on a layer.", "The layer is one packing in a small periodic cell, on an ideal slab, and a missing molecule repeats in every cell. A real layer has a range of gaps, and boundaries and dirt, and can spread aside to make room. A co-reactant can also change it, as by hydrolysing a silane's remaining ligands. So these numbers don't say whether a real film grows. No barrier in a layer has been checked against a measurement.", "Forty cases on layers were searched again, from another seed and with twice the effort. In r²SCAN+rVV10, 76 bound states moved by 0.06 eV on average (5% of the binding), and three were lower by 0.2 to 0.9 eV. 126 reactions' tops moved by 0.15 eV (13% of their mean distance from the gas's level): 12 were lower by 0.2 to 1.3 eV, and 14 higher by 0.2 to 1.0. So the fastest rate at 250 °C moved over a hundredfold on 17 of 75 faces. Both searches share their potentials and their rules for sites, and can miss the same path.", "Outside the rates, energies are electronic ones, extrapolated to no smearing, with no zero-point, thermal or entropy terms and no spin–orbit coupling. They hold for this slab and coverage, and the slab's size wasn't varied for this case.", "These are calculated steps on ideal slabs, and no forecast of whether or where a film grows, even where the methods agree. A rule that we built on such steps called 22 of 50 published cases of selective deposition rightly (44%), where always saying “no selectivity” gets 25."], "doubts": ["Some of these results are doubtful; see the notes after them."], "on_the_full_layer": {"the_layer_alone": {"room_above_the_roomiest_site_Å": 3.5, "moments_muB": {"cell": 199.22}, "work_function_eV": 3.23, "cell's_moment_by_method_muB": {"r²SCAN+rVV10": 199.2, "rev-vdW-DF2": 183.2, "optB88-vdW": 182.4}, "dipole_e_Å": 1.57}, "binding": {"doubts": ["Some of these results are doubtful; see the notes after them."], "value": {"quantity": "adsorption energy of the whole precursor, which is negative where it binds", "eV": {"r²SCAN+rVV10": -1.1, "optB88-vdW": -1.2, "rev-vdW-DF2": -0.84}, "agreement": "The slab's 3 methods with dispersion agree on the sign, and span 0.36 eV, or 33% of r²SCAN+rVV10's value."}, "held_by": "no bond or hydrogen bond, going by distances", "shortest_distances_Å": {"its C to the face's Co": 2.84}, "height_of_its_Ru_above_the_undisturbed_layer's_highest_heavy_atom_Å": -0.1, "bader_charge_of_the_bound_molecule_e": -0.03, "notes_on_the_results": {"doubts": ["The search took the layer to a lower form. Relaxed alone in r²SCAN+rVV10, it lies 0.20 eV lower for the bound precursor, and that energy counts from it. No barrier to the layer's change was calculated."]}}, "reactions": [{"sort": "scission of its Ru–EtCp bond", "equation": "Ru(EtCp)₂ → Ru(EtCp)* + EtCp*"}, {"sort": "scission of one of its C–H bonds", "equation": "Ru(EtCp)₂ → C₁₄H₁₇Ru* + H*, by C–H scission"}, {"sort": "an attack at the O that anchors the inhibitor, with a ligand going to the face's Co", "equation": "[C₃H₉O₃Si]* + Ru(EtCp)₂ → EtCp* + [C₃H₉O₃Si]Ru(EtCp)*", "outcome": "Its products didn't keep their bonds as DFT relaxed them."}], "rates": {"celsius": [150, 250, 350], "gas_pressure_Pa": 10, "log10_collisions_with_a_site_per_second": [4.2, 4.1, 4.1], "the_whole_molecule": {"vibrations": "estimated", "entropy_of_adsorption_J_per_mol_K_at_250_C_and_1_bar": -198, "desorption": {"log10_prefactor_per_second_at_250_C": 18.2, "arrhenius_activation_energy_eV_at_250_C": {"r²SCAN+rVV10": 0.99, "rev-vdW-DF2": 0.73, "optB88-vdW": 1.09}, "log10_rate_constant_per_second": {"r²SCAN+rVV10": [6.4, 8.7, 10.2], "rev-vdW-DF2": [9.5, 11.2, 12.3], "optB88-vdW": [5.3, 7.8, 9.4], "spread": [4.2, 3.4, 2.9]}}, "log10_share_of_sites_taken_if_it_did_not_react": {"r²SCAN+rVV10": [-2.2, -4.6, -6.1], "rev-vdW-DF2": [-5.3, -7.1, -8.2], "optB88-vdW": [-1.1, -3.6, -5.3], "spread": [4.2, 3.5, 2.9]}}, "reactions": [{"equation": "Ru(EtCp)₂ → Ru(EtCp)* + EtCp*"}, {"equation": "Ru(EtCp)₂ → C₁₄H₁₇Ru* + H*, by C–H scission"}]}}, "on_the_layer_with_one_molecule_missing": {"the_layer_alone": {"room_above_the_roomiest_site_Å": 5.1, "moments_muB": {"cell": 199.52}, "work_function_eV": 3.99, "cell's_moment_by_method_muB": {"r²SCAN+rVV10": 199.5, "rev-vdW-DF2": 184.6, "optB88-vdW": 183.8}, "dipole_e_Å": 0.94}, "binding": {"value": {"quantity": "adsorption energy of the whole precursor, which is negative where it binds", "eV": {"r²SCAN+rVV10": -1.23, "optB88-vdW": -1.15, "rev-vdW-DF2": -1.05}, "agreement": "The slab's 3 methods with dispersion agree on the sign, and span 0.18 eV, or 15% of r²SCAN+rVV10's value."}, "held_by": "bonding of its Ru to the face's Co and bonding of its C to the face's Co", "shortest_distances_Å": {"its C to the face's Co": 2.01, "its Ru to the face's Co": 2.47}, "height_of_its_Ru_above_the_undisturbed_layer's_highest_heavy_atom_Å": -1.7, "bader_charge_of_the_bound_molecule_e": -0.62}, "reactions": [{"sort": "scission of its Ru–EtCp bond", "equation": "Ru(EtCp)₂ → Ru(EtCp)* + EtCp*"}, {"sort": "scission of one of its C–H bonds", "equation": "Ru(EtCp)₂ → C₁₄H₁₇Ru* + H*, by C–H scission"}, {"sort": "an attack at the O that anchors the inhibitor, with a ligand going to the face's Co", "equation": "[C₃H₉O₃Si]* + Ru(EtCp)₂ → EtCp* + [C₃H₉O₃Si]Ru(EtCp)*", "outcome": "Its products didn't keep their bonds as DFT relaxed them."}], "rates": {"celsius": [150, 250, 350], "gas_pressure_Pa": 10, "log10_collisions_with_a_site_per_second": [4.2, 4.1, 4.1], "the_whole_molecule": {"vibrations": "estimated", "entropy_of_adsorption_J_per_mol_K_at_250_C_and_1_bar": -200, "desorption": {"log10_prefactor_per_second_at_250_C": 18.3, "arrhenius_activation_energy_eV_at_250_C": {"r²SCAN+rVV10": 1.18, "rev-vdW-DF2": 1.0, "optB88-vdW": 1.1}, "log10_rate_constant_per_second": {"r²SCAN+rVV10": [4.3, 7.0, 8.8], "rev-vdW-DF2": [6.4, 8.7, 10.2], "optB88-vdW": [5.2, 7.7, 9.4], "spread": [2.1, 1.7, 1.4]}}, "log10_share_of_sites_taken_if_it_did_not_react": {"r²SCAN+rVV10": [-0.3, -2.8, -4.7], "rev-vdW-DF2": [-2.2, -4.6, -6.1], "optB88-vdW": [-1.0, -3.6, -5.3], "spread": [1.9, 1.8, 1.4]}}, "reactions": [{"equation": "Ru(EtCp)₂ → Ru(EtCp)* + EtCp*"}, {"equation": "Ru(EtCp)₂ → C₁₄H₁₇Ru* + H*, by C–H scission"}]}}, "notes_on_the_results": {"doubts": ["Of the full layer's 2 molecules, 2 broke further than its equation says, as it was packed."]}, "run_times": ["annealing of the layer with the learned potential PET-MAD and D3(BJ), 2 runs (137 to 162 atoms): 445 to 858 s each on 16 vCPUs (AMD EPYC, Intel Xeon).", "search for the precursor's poses on the layer with the learned potential PET-MAD and D3(BJ), 2 runs (170 to 195 atoms): 987 to 1,277 s each on 16 vCPUs (AMD EPYC, Intel Xeon).", "search for the precursor's reaction in the layer with the learned potential PET-MAD and D3(BJ), 6 runs (170 to 195 atoms): 2,751 to 4,323 s each on 16 vCPUs (AMD EPYC, Intel Xeon).", "r²SCAN+rVV10 relaxation of a molecule in the DFT code, with the learned potential PET-MAD choosing the steps, 2 runs (33 atoms): 48 to 336 s each on 16 vCPUs (AMD EPYC).", "r²SCAN+rVV10 single point of a molecule in the DFT code, with a search for lower electronic states (33 atoms): 36 s on 16 vCPUs (AMD EPYC).", "r²SCAN+rVV10 relaxation, with the learned potential PET-MAD choosing the steps, 32 runs (137 to 195 atoms): 478 to 4,095 s each on 32 vCPUs (AMD EPYC, Intel Xeon).", "anneals by molecular dynamics, and relaxations with a learned potential, and not DFT, 9 runs (170 to 195 atoms): 55 to 172 s each on one shared H100.", "r²SCAN+rVV10 single point, with a search for lower electronic states, 19 runs (137 to 195 atoms): 392 to 1,802 s each on 32 vCPUs (AMD EPYC, Intel Xeon).", "r²SCAN+rVV10 held relaxation, with the learned potential PET-MAD choosing the steps, 3 runs (170 to 195 atoms): 912 to 1,717 s each on 32 vCPUs (AMD EPYC).", "r²SCAN+rVV10 search for a saddle in the DFT code, with the learned potential PET-MAD choosing the steps, 6 runs (170 to 195 atoms): 1,330 to 4,677 s each on 32 vCPUs (AMD EPYC).", "rev-vdW-DF2 single point, with a search for lower electronic states, 18 runs (137 to 195 atoms): 237 to 589 s each on 32 vCPUs (AMD EPYC, Intel Xeon).", "optB88-vdW single point, with a search for lower electronic states, 18 runs (137 to 195 atoms): 234 to 492 s each on 32 vCPUs (AMD EPYC, Intel Xeon).", "rev-vdW-DF2 single point of a molecule in the DFT code, with a search for lower electronic states (33 atoms): 32 s on 16 vCPUs (AMD EPYC).", "optB88-vdW single point of a molecule in the DFT code, with a search for lower electronic states (33 atoms): 22 s on 16 vCPUs (AMD EPYC)."]}